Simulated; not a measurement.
{"formula": "DyH3", "space_group": "P-3c1", "property": "Seebeck coefficient against doping and temperature", "of": {"carriers": "electrons"}, "method": {"name": "Boltzmann equation at a constant relaxation time, on r²SCAN's bands with spin–orbit coupling", "program": "VASP 6.6.1 and BoltzTraP2 26.3.1", "known_error": "In our tests on six undoped semimetals at 300 K, it had the wrong sign in four, and missed the measured coefficients by 9 to 177 μV/K. In later tests with our DFT code on ScAs and WSi₂, whose bands overlap by over 1 eV, it had the right signs, and missed their small coefficients by up to 7 μV/K. In our tests on 18 doped crystals with gaps under 1 eV in r²SCAN, it missed 76 measured coefficients by 24 μV/K in the median, and nine in ten by under 100."}, "notes": ["The bands are VASP's, with its own PAW files, since our DFT code can't give spin–orbit coupling with the PAW files that we made to hold 4f in the core. So their gap without the coupling can differ from the ground state's.", "BoltzTraP2 interpolated the bands from 76 k-points that symmetry leaves distinct, and misses further points near the edges by about 3 meV.", "The undoped values hang on the gap, and the coefficient above all on the assumption that electrons and holes have the same relaxation time.", "Each mass is that of one parabolic band with as many electrons and the same conductivity or Seebeck coefficient. Those are of the electrons alone, and count the undoped crystal's own among them.", "The values without an axis are for grains of all orientations side by side.", "While one sign of carrier conducts, the coefficient depends on how the relaxation time changes with energy, and not on its length. The second set of values has scattering in proportion to the density of states, which in doped crystals missed measurements by more, nearly always falling short, and sometimes had the wrong sign.", "Doping only moves the Fermi level in the static crystal's bands, which is crude at 10²¹ per cm³. Phonon drag and polarons are left out, and whether the crystal can be so doped or so heated isn't calculated.", "The remaining notes are on the crystal's structure and ground state.", "Dy is calculated as trivalent, with its 4f electrons held in the core, so their moment and levels are left out. Its PAW file is pslibrary's, regenerated with an added f projector that was set by agreement with VASP."], "caution": "Some of these results are doubtful; see the notes after them.", "values": {"net_doping_per_cm3": [1e+18, 1e+19, 1e+20, 1e+21], "seebeck_coefficient_microvolt_per_K": {"300 K": [4, -51, -60, null], "600 K": [9, -23, -101, null], "900 K": [11, -10, -111, null]}, "seebeck_coefficient_with_scattering_by_density_of_states_microvolt_per_K": {"300 K": [32, -9, -39, null], "600 K": [34, 15, -62, null], "900 K": [33, 22, -57, null]}, "seebeck_coefficient_by_axis_microvolt_per_K": {"a": {"300 K": [-5, -58, -60, null], "600 K": [0, -32, -102, null], "900 K": [2, -19, -114, null]}, "c": {"300 K": [21, -35, -60, null], "600 K": [27, -5, -99, null], "900 K": [28, 8, -105, null]}}, "conductivity_over_relaxation_time_1e18_per_ohm_m_s": {"300 K": [1.3, 1.4, 6.2, null], "600 K": [2.7, 2.7, 6.3, null], "900 K": [4.4, 4.3, 7.0, null]}, "conductivity_over_relaxation_time_by_axis_1e18_per_ohm_m_s": {"a": {"300 K": [1.3, 1.4, 6.5, null], "600 K": [2.6, 2.7, 6.6, null], "900 K": [4.3, 4.4, 7.2, null]}, "c": {"300 K": [1.3, 1.3, 5.7, null], "600 K": [2.7, 2.7, 5.8, null], "900 K": [4.4, 4.3, 6.5, null]}}, "undoped_seebeck_coefficient_microvolt_per_K": {"300 K": 11, "600 K": 13, "900 K": 13}, "undoped_seebeck_coefficient_with_scattering_by_density_of_states_microvolt_per_K": {"300 K": 36, "600 K": 36, "900 K": 35}, "undoped_seebeck_coefficient_by_axis_microvolt_per_K": {"a": {"300 K": 2, "600 K": 3, "900 K": 4}, "c": {"300 K": 28, "600 K": 31, "900 K": 30}}, "undoped_conductivity_over_relaxation_time_1e18_per_ohm_m_s": {"300 K": 1.3, "600 K": 2.7, "900 K": 4.4}, "undoped_conductivity_over_relaxation_time_by_axis_1e18_per_ohm_m_s": {"a": {"300 K": 1.3, "600 K": 2.6, "900 K": 4.3}, "c": {"300 K": 1.3, "600 K": 2.7, "900 K": 4.4}}, "undoped_carriers_of_each_sign_per_cm3": {"300 K": 8.5e+18, "600 K": 1.8e+19, "900 K": 3.1e+19}, "fermi_level_above_the_conduction_band_bottom_eV": {"300 K": [0.0, 0.02, 0.15, null], "600 K": [-0.01, 0.01, 0.14, null], "900 K": [-0.02, 0.0, 0.13, null]}, "conductivity_mass_in_electron_masses": {"300 K": [0.42, 0.43, 0.46, null], "600 K": [0.44, 0.45, 0.46, null], "900 K": [0.46, 0.46, 0.47, null]}, "seebeck_mass_in_electron_masses": {"300 K": [0.44, 0.44, 0.44, null], "600 K": [0.44, 0.44, 0.44, null], "900 K": [0.44, 0.44, 0.44, null]}, "highest_power_factor_over_relaxation_time_1e10_W_per_m_K2_s": {"300 K": 2.3, "600 K": 6.9, "900 K": 12}, "doping_at_that_power_factor_per_cm3": {"300 K": 7e+19, "600 K": 1e+20, "900 K": 3e+20}, "seebeck_coefficient_at_that_power_factor_microvolt_per_K": {"300 K": -74, "600 K": -87, "900 K": -91}, "with_a_coefficient_of_at_least_100_microvolt_per_K": {"highest_power_factor_over_relaxation_time_1e10_W_per_m_K2_s": {"600 K": 6.5, "900 K": 12}, "doping_at_that_power_factor_per_cm3": {"600 K": 1e+20, "900 K": 2e+20}, "seebeck_coefficient_at_that_power_factor_microvolt_per_K": {"600 K": -101, "900 K": -100}}, "gap_of_these_bands_eV": 0.0}, "structure": {"cell": {"a": 6.312, "c": 6.585}, "sites": [["Dy", "6f", 0.3373, 0, 0.25], ["H", "2a", 0, 0, 0.25], ["H", "4d", "1/3", "2/3", 0.1873], ["H", "12g", 0.0313, 0.3523, 0.9089]], "relaxed_in": "r²SCAN", "starting_structure": "a calculated one from the Materials Project"}, "ground_state": {"method": "r²SCAN", "program": "our DFT code", "energy_above_hull_meV_per_atom": 0, "magnetic_order_without_4f_moments": "none"}, "notes_on_the_results": {"notes": ["The undoped crystal's own electrons and holes change the coefficient by 10 μV/K or more up to 10¹⁹ per cm³ at 300 K, up to 10²⁰ at 600 K and up to 10²⁰ at 900 K, and the second set's often at heavier doping and lower temperature too. Those values, of which some even have their sign reversed, hang on the gap, and on giving electrons and holes the same relaxation time. r²SCAN can close a real gap. In our DFT code and without spin–orbit coupling, HSE06 gives these bands a gap of 0.22 eV.", "The bands have next to no gap or overlap, against a gap or overlap of under 0.05 eV without spin–orbit coupling. A narrow gap or an overlap can change much with the method, and these results with it. The 4f electrons of Dy are held in the core. That leaves out their moments, which would scatter the carriers, and their levels, which may lie in the gap and trap them.", "Within 0.3 eV of their bottom, the conduction bands have minima at a point near k = (0, 0, 0.05) (one valley). Here k is in the reciprocal axes of the conventional cell. Valleys with a barrier of under 15 meV between them count as one.", "If the real crystal has a gap, even HSE06 may leave it too narrow or closed, since the structure was relaxed without one, which can move the bonds that set it.", "A null Seebeck coefficient at one doping is where the Fermi level would lie over 0.5 eV beyond the gap, which wasn't calculated.", "The highest power factor is sought among the dopings of 10¹⁷ to 10²¹ per cm³ that give the coefficient the carriers' own sign, and leave the Fermi level within 0.5 eV of the gap. At 300, 600 and 900 K its coefficient is under 100 μV/K in size, so the carriers' own conduction of heat would leave a poor thermoelectric.", "The remaining notes are on the crystal's structure and ground state.", "The ground state's bands, in r²SCAN, touch or overlap only slightly, and that functional can close a real gap."]}, "run_times": {"this_property": ["VASP, r²SCAN single point (24 atoms, 3×3×3 k-mesh, light settings): 67 s on 4 vCPUs (AMD EPYC).", "VASP, r²SCAN single point (24 atoms, 288 k-points): 1.8 min on 16 vCPUs (AMD EPYC).", "VASP, r²SCAN single point with band energies, 2 runs (24 atoms, 243 k-points): 2.6 min (bands at 30 k-points) and 8.8 min (bands at 364 k-points) on 16 vCPUs.", "VASP, r²SCAN+SOC single point with band energies, 3 runs (24 atoms, 336 k-points): from 15 min to 24 min (both of those: bands at 27 k-points) on 16 vCPUs, summing to 60 min.", "BoltzTraP2, band interpolation and Boltzmann transport (24 atoms, 4 bands, 76 irreducible k-points): 3 s on 4 vCPUs (Intel Xeon).", "BoltzTraP2, band interpolation and search for valleys (24 atoms, 4 bands, 76 irreducible k-points): 2 s on 4 vCPUs (Intel Xeon).", "Together these used 20 vCPU-hours."]}}